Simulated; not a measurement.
{"material": "amorphous SiO₂/largely crystalline HfO₂ with an oxide layer of 50% Nb and 50% Tb", "family": "dipole layers between amorphous silica and largely crystalline hafnia", "design": {"dopant": "Nb", "codopant": "Tb", "share": 50}, "added_cations_1e14_per_cm2": {"Nb": 3.63, "Tb": 3.63}, "method": "Learned potentials made this structure. NEP89 quenched the two films, and PET-MAD relaxed them, and then, with every mass set to 25 u, melted the middle of the stack at 5000 K, held it at 3200 K for 4.5 ps, cooled it to 1400 K in 9 ps and then to 100 K, and relaxed it. r²SCAN in our DFT code at 500 eV (PAW, Γ point, dipole correction) then relaxed it for up to 12 steps, towards 0.12 eV/Å. Atoms tagged 0 stayed where the potentials put them, and those tagged 2 moved as one body. The undoped stacks' and crystalline oxides' values were calculated beforehand in our DFT code, with the same PAW files. A threshold shift is the vacuum step of a blank, which is the same stack with a layer of HfO₂, less this stack's. The learned potential is poor for open 4f shells, so it melted Y in place of Tb, and only the DFT relaxation tells the two apart. There Tb is trivalent, with its 4f electrons held in the core, so their levels are left out of the gap.", "check_against_measurements": "This method missed its check: for six elements, differences between mean shifts were 0.32 V off, where 0.25 was allowed and predicting no change gives 0.44. That supports a large change's direction, and not its size. The other quantities are unchecked. No measured shift was compared for Nb. No measured shift was compared for Tb.", "limits": "There is no silicon channel, gate metal or fixed charge, and the layer was put at the interface by hand. The potentials have no explicit long-range electrostatics. PET-MAD's energies favour large dipoles more than r²SCAN's do, so it probably exaggerates differences between layers. The slab's free faces can set its gap. The melt's height is fixed by an assumed volume for each oxide, which the added thickness mostly repeats.", "note": "This is one small glass. Its step scatters from glass to glass by 0.6 to 1.2 V, depending on the layer, so only the mean of many is a prediction. A state's shares are as our DFT code divides it among the atoms, and another division would give other shares.", "caution": "Some of these results are doubtful; see the notes after them.", "zero_of_the_shifts": "The blank only adds HfO₂ to HfO₂, which should shift nothing, yet its vacuum step lies 0.26 ± 0.05 V from that of the stack with no layer, for an unknown cause. So the zero of these shifts is unsure by about that much, and those from the blank were mostly more negative than the measured ones. This layer's mean shift is negative from the blank and positive from the stack with no layer, so the calculation doesn't show which way it moves a threshold.", "threshold_shift_of_all_cells_V": {"mean": -0.138, "standard_error": 0.072, "cells": 128, "mean_from_the_stack_with_no_layer": 0.127}, "r2SCAN": {"vacuum_step_hafnia_less_silica_eV": -1.812, "slab_gap_eV": 3.662, "highest_filled_state_shares": {"Si": 0.02, "O": 0.94, "Hf": 0.01, "Nb": 0.01, "Tb": 0.01}, "lowest_empty_state_shares": {"Si": 0.0, "O": 0.29, "Hf": 0.04, "Nb": 0.66, "Tb": 0.01}, "threshold_shift_V": 0.339, "largest_force_left_eV_per_angstrom": 0.394, "dopants": {"Nb": {"effective_coordination_number": 4.63, "oxygen_bond_angstrom": 1.92, "share_of_its_oxygens_on_Si": 0.06, "share_of_its_oxygens_on_Hf": 0.47}, "Tb": {"effective_coordination_number": 5.95, "oxygen_bond_angstrom": 2.296, "share_of_its_oxygens_on_Si": 0.05, "share_of_its_oxygens_on_Hf": 0.63}}, "Si_O_Si_bridges": 47, "oxygens_on_one_Si": 2, "O_O_bonds": 0}, "structure_from_the_learned_potentials": {"cell_angstrom": [10.5, 10.5, 29.0], "elements": "Si Si O O O O O Si O O Si O O O Si O O O Si O O Si Si O O O O Si O O O O Si O Si O Si O Si O O O O O Si O Si Si Si O O Si Si O O O O O O Si O O O O O Si O Si Si O Si O O O O Hf O Hf Hf Hf O O O O O O Hf Hf Hf O O O Hf Hf Hf O O O O O Hf O O O O Hf Hf O O Hf O Hf O O O Hf Hf O O O Hf Hf O O Hf O Hf Hf O Hf O Hf O O O O O O O O O O O O O Nb Nb Tb O O Nb O O O Tb Tb O O O O Nb O O O Tb O O O", "tags": "000111010100000011001001000110110001111011011111100000000101101100010110222122122112112112122112112122221111222212121212121111222122111111112222111111111111111111111111", "positions_angstrom": [[7.484, 8.54, 5.981], [7.099, 0.85, 5.97], [1.597, 6.34, 5.639], [5.12, 0.417, 11.754], [5.321, 4.337, 11.884], [8.436, 9.646, 11.834], [4.735, 9.194, 8.648], [1.898, 8.972, 11.405], [6.748, 2.186, 5.103], [10.038, 1.011, 11.063], [2.865, 2.581, 6.106], [6.34, 3.605, 7.214], [8.898, 7.745, 6.028], [1.711, 3.65, 5.669], [1.023, 4.974, 6.28], [5.766, 0.5, 6.869], [2.728, 5.032, 12.239], [8.102, 4.436, 11.654], [5.43, 6.338, 5.745], [4.28, 2.982, 5.466], [6.67, 2.396, 10.79], [6.027, 9.98, 8.12], [9.657, 0.68, 7.8], [0.084, 3.384, 11.021], [5.428, 6.012, 7.36], [2.886, 7.628, 7.596], [1.308, 4.886, 7.882], [3.742, 3.908, 11.653], [1.578, 6.206, 10.128], [9.919, 5.189, 6.089], [6.64, 0.175, 9.461], [0.077, 5.652, 12.198], [6.574, 5.019, 7.996], [10.076, 2.051, 8.594], [5.82, 3.424, 5.673], [1.825, 1.781, 9.875], [5.741, 1.112, 10.433], [3.448, 2.412, 12.23], [1.606, 6.114, 11.766], [6.456, 7.503, 5.315], [4.453, 1.481, 9.53], [9.684, 5.283, 9.718], [7.07, 8.876, 7.529], [2.031, 7.596, 12.289], [6.653, 4.006, 10.991], [6.497, 4.785, 9.578], [9.664, 4.695, 11.227], [3.729, 0.812, 12.562], [9.589, 10.012, 10.686], [3.097, 2.569, 7.705], [2.08, 8.963, 5.51], [1.762, 10.338, 6.34], [2.645, 7.499, 5.991], [8.332, 1.097, 6.99], [2.472, 10.2, 7.784], [7.482, 9.965, 5.169], [10.321, 6.966, 8.039], [2.656, 8.748, 10.007], [4.007, 6.961, 5.302], [0.528, 5.838, 8.97], [2.514, 10.301, 12.091], [2.395, 1.121, 5.585], [9.407, 10.072, 9.035], [3.481, 3.83, 10.039], [0.201, 0.15, 6.669], [9.241, 6.435, 6.918], [7.943, 5.784, 7.609], [0.257, 2.083, 10.099], [3.154, 8.936, 8.518], [0.317, 9.035, 11.053], [3.183, 2.429, 9.279], [5.884, 4.93, 5.017], [5.658, 4.173, 21.967], [5.66, 7.674, 21.96], [8.185, 0.68, 22.161], [0.383, 7.7, 19.908], [8.182, 7.678, 22.158], [4.401, 0.673, 23.544], [5.318, 0.678, 19.731], [9.651, 4.176, 23.556], [2.931, 7.67, 22.151], [4.163, 2.773, 16.247], [4.286, 5.951, 20.195], [0.411, 0.686, 21.962], [6.556, 3.086, 15.339], [1.597, 5.9, 20.353], [4.403, 4.171, 23.549], [8.147, 2.391, 18.73], [3.148, 9.346, 17.838], [5.691, 2.425, 23.924], [7.118, 0.79, 14.106], [0.407, 4.174, 21.973], [9.651, 7.677, 23.545], [8.003, 5.791, 18.279], [0.175, 4.241, 19.809], [3.252, 2.419, 23.978], [9.494, 9.107, 19.838], [9.494, 0.73, 18.478], [0.443, 9.428, 23.907], [4.38, 9.282, 16.27], [1.82, 9.424, 22.44], [0.409, 7.672, 21.962], [2.935, 0.676, 22.153], [3.252, 9.421, 23.965], [9.536, 2.552, 20.164], [0.447, 0.698, 19.903], [5.401, 4.126, 19.862], [6.703, 3.889, 18.255], [8.502, 5.932, 23.977], [9.655, 0.677, 23.547], [5.662, 0.684, 21.965], [1.816, 2.424, 22.452], [1.494, 4.513, 18.18], [5.691, 9.424, 23.911], [4.264, 9.35, 19.647], [7.067, 5.926, 22.449], [0.015, 0.544, 16.615], [8.183, 4.177, 22.17], [6.838, 0.687, 18.316], [3.253, 5.926, 23.975], [5.514, 7.673, 19.786], [7.07, 9.428, 22.448], [1.497, 9.462, 20.399], [1.541, 2.433, 20.151], [8.081, 9.53, 18.548], [4.29, 2.452, 19.834], [4.4, 7.671, 23.539], [1.815, 5.921, 22.452], [8.504, 9.427, 23.976], [2.898, 6.0, 18.725], [0.442, 5.928, 23.923], [7.067, 2.427, 22.454], [4.29, 7.382, 18.026], [6.803, 2.41, 20.327], [6.751, 9.415, 20.29], [9.157, 9.274, 16.863], [6.843, 5.895, 20.095], [4.154, 0.684, 17.94], [6.974, 7.81, 18.204], [1.563, 0.38, 18.178], [8.504, 2.426, 23.983], [5.691, 5.925, 23.916], [0.443, 2.423, 23.926], [2.932, 4.172, 22.167], [4.566, 5.631, 15.5], [8.27, 9.696, 13.786], [8.253, 2.263, 14.895], [5.156, 0.851, 15.718], [4.22, 4.516, 18.092], [9.641, 8.368, 14.29], [10.488, 7.85, 15.89], [6.949, 8.681, 14.544], [9.538, 0.567, 14.668], [9.369, 3.657, 14.545], [0.116, 4.484, 16.261], [2.753, 2.452, 17.992], [9.284, 4.099, 18.142], [9.458, 6.564, 17.0], [8.607, 1.95, 16.652], [1.197, 9.334, 16.177], [5.362, 4.288, 16.401], [1.009, 6.379, 15.48], [1.707, 7.678, 18.341], [6.844, 5.706, 16.601], [5.682, 7.519, 16.084], [9.608, 6.071, 19.73], [3.93, 0.648, 14.113], [0.899, 2.349, 16.511]]}, "structure_after_r2SCAN": {"cell_angstrom": [10.5, 10.5, 29.0], "elements": "Si Si O O O O O Si O O Si O O O Si O O O Si O O Si Si O O O O Si O O O O Si O Si O Si O Si O O O O O Si O Si Si Si O O Si Si O O O O O O Si O O O O O Si O Si Si O Si O O O O Hf O Hf Hf Hf O O O O O O Hf Hf Hf O O O Hf Hf Hf O O O O O Hf O O O O Hf Hf O O Hf O Hf O O O Hf Hf O O O Hf Hf O O Hf O Hf Hf O Hf O Hf O O O O O O O O O O O O O Nb Nb Tb O O Nb O O O Tb Tb O O O O Nb O O O Tb O O O", "tags": "000111010100000011001001000110110001111011011111100000000101101100010110222122122112112112122112112122221111222212121212121111222122111111112222111111111111111111111111", "positions_angstrom": [[7.484, 8.54, 5.981], [7.099, 0.85, 5.97], [1.597, 6.34, 5.639], [5.13, 0.443, 11.791], [5.323, 4.349, 11.859], [8.492, 9.505, 11.705], [4.735, 9.194, 8.648], [1.934, 8.985, 11.382], [6.748, 2.186, 5.103], [9.989, 1.002, 11.019], [2.865, 2.581, 6.106], [6.34, 3.605, 7.214], [8.898, 7.745, 6.028], [1.711, 3.65, 5.669], [1.023, 4.974, 6.28], [5.766, 0.5, 6.869], [2.738, 5.047, 12.225], [8.123, 4.421, 11.624], [5.43, 6.338, 5.745], [4.28, 2.982, 5.466], [6.682, 2.39, 10.799], [6.027, 9.98, 8.12], [9.657, 0.68, 7.8], [0.112, 3.382, 10.975], [5.428, 6.012, 7.36], [2.886, 7.628, 7.596], [1.308, 4.886, 7.882], [3.746, 3.918, 11.643], [1.593, 6.226, 10.109], [9.919, 5.189, 6.089], [6.635, 0.173, 9.468], [0.087, 5.673, 12.138], [6.574, 5.019, 7.996], [10.076, 2.051, 8.594], [5.82, 3.424, 5.673], [1.827, 1.741, 9.873], [5.743, 1.111, 10.444], [3.451, 2.44, 12.271], [1.616, 6.129, 11.743], [6.456, 7.503, 5.315], [4.446, 1.472, 9.555], [9.693, 5.271, 9.696], [7.07, 8.876, 7.529], [2.035, 7.615, 12.285], [6.662, 4.002, 10.983], [6.497, 4.776, 9.574], [9.686, 4.685, 11.202], [3.712, 0.833, 12.57], [9.616, 9.981, 10.611], [3.097, 2.569, 7.705], [2.08, 8.963, 5.51], [1.762, 10.338, 6.34], [2.645, 7.499, 5.991], [8.332, 1.097, 6.99], [2.472, 10.2, 7.784], [7.482, 9.965, 5.169], [10.321, 6.966, 8.039], [2.726, 8.726, 10.022], [4.007, 6.961, 5.302], [0.534, 5.839, 8.962], [2.508, 10.334, 12.06], [2.395, 1.121, 5.585], [9.413, 10.044, 8.98], [3.462, 3.813, 10.04], [0.201, 0.15, 6.669], [9.241, 6.435, 6.918], [7.943, 5.784, 7.609], [0.263, 2.07, 10.083], [3.154, 8.936, 8.518], [0.387, 9.066, 10.956], [3.176, 2.412, 9.277], [5.884, 4.93, 5.017], [6.29, 3.833, 21.242], [6.292, 7.333, 21.235], [8.818, 0.34, 21.436], [0.928, 7.33, 19.163], [8.815, 7.338, 21.433], [5.034, 0.333, 22.819], [5.972, 0.342, 19.068], [10.283, 3.835, 22.831], [3.564, 7.33, 21.426], [5.278, 2.27, 15.797], [4.888, 5.57, 19.566], [1.043, 0.346, 21.238], [7.312, 3.266, 14.272], [2.195, 5.537, 19.646], [5.035, 3.831, 22.824], [8.743, 2.085, 17.982], [3.621, 8.99, 17.464], [6.324, 2.085, 23.199], [7.514, 0.612, 13.841], [1.039, 3.833, 21.248], [10.284, 7.336, 22.82], [8.58, 5.536, 17.682], [0.792, 3.894, 19.105], [3.884, 2.079, 23.254], [10.143, 8.807, 18.912], [10.076, 0.436, 17.638], [1.075, 9.088, 23.182], [4.525, 8.782, 15.727], [2.452, 9.084, 21.715], [1.042, 7.332, 21.237], [3.568, 0.336, 21.428], [3.885, 9.081, 23.24], [10.161, 2.18, 19.394], [1.026, 0.363, 19.132], [5.979, 3.78, 19.152], [7.312, 3.594, 17.547], [9.134, 5.591, 23.252], [10.287, 0.337, 22.822], [6.294, 0.343, 21.24], [2.448, 2.083, 21.728], [2.076, 4.139, 17.478], [6.323, 9.084, 23.186], [4.887, 9.01, 19.14], [7.7, 5.586, 21.724], [0.544, 0.303, 15.787], [8.815, 3.836, 21.445], [7.435, 0.388, 17.564], [3.885, 5.586, 23.25], [6.101, 7.342, 19.146], [7.702, 9.088, 21.723], [2.13, 9.116, 19.625], [2.164, 2.065, 19.416], [8.623, 9.212, 17.715], [4.914, 2.092, 19.168], [5.032, 7.33, 22.814], [2.447, 5.58, 21.727], [9.136, 9.087, 23.251], [3.507, 5.598, 18.07], [1.074, 5.588, 23.198], [7.7, 2.087, 21.73], [4.862, 7.03, 17.5], [7.437, 2.07, 19.599], [7.412, 9.126, 19.56], [9.253, 9.302, 15.776], [7.446, 5.576, 19.425], [4.759, 0.244, 17.372], [7.464, 7.521, 17.534], [2.131, 0.039, 17.421], [9.136, 2.086, 23.258], [6.323, 5.585, 23.191], [1.076, 2.083, 23.201], [3.564, 3.832, 21.442], [5.064, 5.172, 14.95], [8.573, 9.431, 13.653], [8.832, 2.11, 14.097], [5.641, 0.126, 15.169], [4.782, 4.136, 17.448], [9.761, 7.859, 13.682], [10.848, 7.494, 15.172], [7.003, 8.67, 14.323], [10.042, 0.391, 13.914], [10.116, 3.346, 13.7], [0.677, 3.98, 15.575], [3.468, 2.102, 17.268], [9.877, 3.874, 17.474], [9.98, 6.693, 16.695], [9.24, 1.981, 15.879], [1.427, 9.005, 15.405], [6.168, 3.922, 15.668], [1.316, 5.994, 14.81], [2.284, 7.286, 17.651], [7.487, 5.464, 15.954], [5.99, 7.115, 15.534], [10.186, 5.699, 19.172], [3.89, 0.592, 14.117], [1.595, 2.01, 15.739]]}, "notes_on_the_results": {"known_limit": "Where our DFT code holds a lanthanide's 4f shell in the core, it uses pslibrary's PAW files with an added f projector. That projector was set by agreement with VASP, so a repeat in VASP isn't wholly independent. "}, "run_times": ["melt and quench of 2 cells with the learned potential PET-MAD, 64 runs (168 atoms): 2,110 to 5,756 s each on 4 vCPUs (AMD EPYC, Intel Xeon).", "r²SCAN relaxation in our DFT code, 128 runs (168 atoms): 141 to 1,227 s each on 16 vCPUs (AMD EPYC, Intel Xeon).", "HSE06 single point in our DFT code, 4 runs (168 atoms): 643 to 1,823 s each on 16 vCPUs (AMD EPYC, Intel Xeon)."]}